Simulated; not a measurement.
{"formula": "TiNiPtGa", "space_group": "I-4m2", "property": "magnetocrystalline anisotropy and orbital moments", "method": {"name": "r²SCAN with spin–orbit coupling, in the projected form, by second variation, summed by tetrahedra", "program": "dft", "known_error": "On 20 ferromagnetic metals in our tests, given their measured structures and orders, it had the measured easy direction for 16 and the anisotropy constant within a factor of two for 10, but another order can reverse its sign. r²SCAN has no unique form for spins that can tilt. On 60 random magnets with small cells, in the DFT code but with smearing, older PAW data and coarser k-meshes, the spin–orbit part in its multicollinear form, which we trust less, differed from the projected form's by a median of 21%, and had the other sign for 6. In the projected form, second variation came within 10% of self-consistent runs for 56 of the 58 of those that had both."}, "notes": ["The anisotropy field is 2K/M, the magnetic hardness is √(K/μ₀M²), and the bound on the energy product is for a coercivity as large as that field.", "With so heavy an element, second variation can be a third off a self-consistent result.", "The anisotropy is for 0 K, and includes the dipolar energy. We haven't tested the orbital moments against measurements.", "The remaining notes are on the crystal's structure and ground state.", "r²SCAN can give a metal moments that are too large, or that the real one lacks, and can choose the wrong order."], "values": {"anisotropy_constant_MJ_per_m3": 0.41, "anisotropy_energy_meV_per_magnetic_atom": 0.14, "easy_axis": "c", "direction_is_clear_of_the_k_point_error": true, "anisotropy_field_T": 4.9, "magnetic_hardness_parameter": 3.4, "bound_on_the_energy_product_kJ_per_m3": 9, "spin_magnetisation_T": 0.21, "orbital_moments_μB": {"spins along c": {"Ti": 0.017, "Ni": 0.034, "Pt": 0.028}, "spins along a": {"Ti": 0.006, "Ni": 0.023, "Pt": 0.009}}}, "structure": {"cell": {"a": 3.955, "c": 7.087}, "sites": [["Ti", "2a", 0, 0, 0], ["Ni", "2c", 0, 0.5, 0.25], ["Pt", "2d", 0, 0.5, 0.75], ["Ga", "2b", 0, 0, 0.5]], "relaxed_in": "r²SCAN", "starting_structure": "a calculated one from the Alexandria database"}, "ground_state": {"method": "r²SCAN", "program": "dft", "energy_above_hull_meV_per_atom": 13, "magnetic_order": "ferromagnetic"}, "notes_on_the_results": {"notes": ["Spin–orbit coupling is added to the collinear state by second variation. In r²SCAN the spin moments within atomic spheres are Ti 0.22, Ni 0.63, Pt 0.11, Ga 0.03 μB.", "The easy axis is c. Spins at right angles to it, along a, cost 0.141 meV per magnetic atom more, so K = 0.41 MJ/m³, to within about 0.02 from the k-points and how they are summed.", "In meV per magnetic atom, the energy along a less that along c is made of +0.155 from spin–orbit coupling in second variation with smearing, −0.014 from removing the smearing and +0.000 from the dipolar fields between the atoms (without a sample's shape). Half the change in each element's spin–orbit energy is Ti +0.006, Ni −0.019, Pt +0.212, Ga −0.019. That splits what two elements cause together equally between them, and would add up to the first part if second order were exact.", "Orbital moments are means over a site's atoms, projected on orthogonalised (Löwdin) atomic orbitals, in second variation, and positive where parallel to the atom's spin.", "The dipolar part is summed over the spin density of the run without spin–orbit coupling. It leaves out each atom's field on itself, taking an atom to be all the points that lie nearest to it.", "In its projected form, r²SCAN sees the spin density only along the direction that is being tested, so a tilt of the spins away from that direction has no exchange field.", "The finest k-mesh has 23,328 points. The directions' energies are summed on it by tetrahedra, which have no smearing but converge more slowly with the k-mesh. The density, the spin and orbital moments and the elements' shares have a Gaussian smearing of 0.1 eV. The PAW data and the cutoff, of 627 eV, are the defaults of the DFT code."]}, "run_times": {"this_property": ["r²SCAN single point (4 atoms, 864 k-points, spin-polarised): 15 s on 4 vCPUs (Intel Xeon).", "NumPy and SciPy, dipolar sum over the spin density: 2 s on 4 vCPUs (Intel Xeon).", "r²SCAN single point with force-theorem magnetic anisotropy, continued from the converged state, 2 runs (4 atoms, 864 k-points, spin-polarised): 2.0 min (6,912-point k-mesh for the non-self-consistent bands) and 4.4 min (23,328-point k-mesh for the non-self-consistent bands) on 4 vCPUs (Intel Xeon).", "Together these used 27 vCPU-minutes."]}}